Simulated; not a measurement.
{"formula": "NbCo2Al3", "space_group": "P4/mmm", "property": "magnetic ground state among collinear orders", "method": {"name": "r²SCAN", "program": "dft", "known_error": "On metals of V to Ni other than oxides and halides in our tests, it told rightly whether a magnet has a net moment or is an antiferromagnet in 82 of 96, made strong magnets' net moments 14% too large on average, and gave moments to 13 of 22 that have no magnetic order. Its competing phases and elements may have used any of our builds. Put on one zero, their energies agreed within 0.13 meV per atom in nine of ten, but about one magnetic run in fifty ended in another state."}, "notes": ["The moments are spins alone, and a site's is that within a sphere whose radius is about 0.4 of its atom's shortest bond.", "r²SCAN puts the magnetic metals Cr, Fe and Co too low in energy beside many of their compounds, so one that has been made can seem unstable, most of all where that element is among its competing phases.", "Plain r²SCAN's moments in the antiferromagnetic metals that we tested were about right where the measured ones are large, but 1 to 2 μB too high where those are about 2 μB or less. Plain r²SCAN also gives moments, small or large, to many metals that have no magnetic order."], "caution": "Some of these results are doubtful; see the notes after them.", "values": {"magnetic_order": "antiferromagnetic", "kind_of_order_is_decided_in_this_method": true, "net_moment_μB_per_formula_unit": 0.0, "site_moments_μB": {"Co": [0.71, -0.71]}, "list_of_orders": [{"order": "the ground state's order (spins opposed in none of the Co–Co pairs at 2.83 Å, half at 2.86 Å and all at 6.77 Å)", "energy_meV_per_magnetic_atom": -14.9}, {"order": "spins opposed in none of the Co–Co pairs at 2.83 Å, half at 2.86 Å and none at 6.77 Å", "energy_meV_per_magnetic_atom": -12.3}, {"order": "spins opposed in all of the Co–Co pairs at 2.83 Å, none at 2.86 Å and all at 6.77 Å", "energy_meV_per_magnetic_atom": -11.3}, {"order": "spins opposed in none of the Co–Co pairs at 2.83 Å, none at 2.86 Å and all at 6.77 Å", "energy_meV_per_magnetic_atom": -6.2}, {"order": "parallel spins (0.5 μB on Co)", "energy_meV_per_magnetic_atom": 0}]}, "structure": {"cell": {"a": 2.853, "c": 9.675}, "sites": [["Nb", "1a", 0, 0, 0], ["Co", "2g", 0, 0, 0.3526], ["Al", "1d", 0.5, 0.5, 0.5], ["Al", "2h", 0.5, 0.5, 0.2102]], "relaxed_in": "r²SCAN", "starting_structure": "a calculated one from the Alexandria database"}, "ground_state": {"method": "r²SCAN", "program": "dft", "energy_above_hull_meV_per_atom": 25}, "notes_on_the_results": {"notes": ["By their coarse meshes of k-points, the list's energies can be several meV off.", "Spins are opposed in 2/5 of the Co–Co pairs at 2.85 Å and in 3/4 at 4.03 Å.", "This is the lowest state found from 14 collinear starts. The list's distances and energies, per Co, are from rougher runs with fewer k-points, on the structure relaxed from parallel spins. With the two compared states relaxed and with the full k-points, this state lies 19.6 meV per Co below parallel spins. The list leaves out further states, from −6.0 up.", "In its magnetic order, a distortion strains the crystal by up to 0.7%, which is averaged out in the structure that is given."]}}